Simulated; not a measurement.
{"formula": "Cu2ZnIrO6", "space_group": "R3", "property": "relaxed structure and formation energy", "method": {"name": "r²SCAN", "program": "Our DFT code, and our DFT code for spin–orbit coupling, in r²SCAN's locally collinear form", "known_error": "On oxides and halides in our tests, it missed measured formation enthalpies by 0.07 eV per atom and volumes by 1% on average. Its competing phases and elements may have used any of our builds. Put on one zero, their energies agreed within 0.13 meV per atom in nine of ten, but about one magnetic run in fifty ended in another state."}, "notes": ["A learned potential took the relaxation's first steps, and DFT finished it. No distortion of lower symmetry was looked for, except any that an order of spins or orbitals brings, so the crystal may be unstable against one.", "The hull is built from a list of measured and predicted phases of these elements, in the same method. Most of those were relaxed by a learned potential and then loosely by DFT, which in a few left the potential's cell as it was.", "In our tests the cohesive energies of 22 transition metals missed by 0.4 eV per atom on average, and a compound carries its elements' errors in proportion.", "A label such as Cu1 counts that element's sites, in the structure's order.", "The formation energy is relative to fcc Cu, hcp Zn, fcc Ir and O₂ molecules.", "Our list of phases has no other structure of this formula, so none was compared.", "r²SCAN binds monovalent Cu in oxides too weakly against divalent Cu and the metal, by about 0.1 eV for each Cu atom in our test against measurement. So it makes Cu₂O unstable against CuO and Cu, though the real one is stable.", "Without a U, r²SCAN can turn an insulating oxide or halide with moments into a metal.", "The magnetic orders were compared without spin–orbit coupling, which is strong on Ir, and can change which is lowest.", "r²SCAN can give a metal moments that are too large, or that the real one lacks, and can choose the wrong order."], "caution": "Some of these results are doubtful; see the notes after them.", "structure": {"cell": {"a": 5.074, "c": 13.63}, "sites": [["Cu", "3a", 0, 0, 0], ["Cu", "3a", 0, 0, 0.4859], ["Zn", "3a", 0, 0, 0.2086], ["Ir", "3a", 0, 0, 0.6882], ["O", "9b", 0.0153, 0.7073, 0.5958], ["O", "9b", 0.0241, 0.3474, 0.7574]], "relaxed_in": "r²SCAN", "before_relaxation": {"source": "a calculated one from the Alexandria database", "space_group": "R3", "cell": {"a": 5.149, "c": 13.767}, "sites": [["Cu", "3a", 0, 0, 0], ["Cu", "3a", 0, 0, 0.485], ["Zn", "3a", 0, 0, 0.2092], ["Ir", "3a", 0, 0, 0.688], ["O", "9b", 0.0151, 0.7093, 0.5956], ["O", "9b", 0.0258, 0.3442, 0.7574]]}}, "values": {"formation_energy_eV_per_atom": -0.864, "energy_above_hull_meV_per_atom": 80, "cohesive_energy_eV_per_atom": 4.21, "band_gap_eV": 0.0, "states_at_fermi_level_per_eV_per_atom": 0.13, "unenhanced_sommerfeld_coefficient_mJ_per_K2_per_mol_of_atoms": 0.31, "density_g_per_cm3": 7.88, "volume_Å3_per_atom": 10.13, "magnetic_order": "ferrimagnetic", "kind_of_order_is_decided_in_this_method": true, "net_moment_μB_per_formula_unit": 1.0, "formation_energy_with_spin_orbit_eV_per_atom": -0.878, "band_gap_with_spin_orbit_eV": 0.0, "states_at_fermi_level_with_spin_orbit_per_eV_per_atom": 0.12, "dimensions_of_bonding": 3, "is_polar": true, "nearest_neighbours_Å": {"Ir–O": 1.95, "Cu–O": 1.97, "Zn–O": 1.98}, "neighbours": {"Cu1": "6 O (3 at 1.98 and 3 at 2.02 Å) [CuO₆ octahedron, angles 83 to 98°]", "Cu2": "6 O (3 at 1.97 and 3 at 2.14 Å) [CuO₆ octahedron, angles 76 to 103°]", "Zn": "6 O (3 at 1.98 and 3 at 2.26 Å) [ZnO₆ octahedron, uneven bonds, angles 75 to 107°]", "Ir": "6 O (3 at 1.95 and 3 at 1.98 Å) [IrO₆ octahedron, angles 84 to 99°]", "O1": "1 Zn at 1.98 Å, 2 Cu at 1.98 and 2.14 Å and 1 Ir at 1.98 Å", "O2": "1 Ir at 1.95 Å, 2 Cu at 1.97 and 2.02 Å and 1 Zn at 2.26 Å"}, "shortest_distances_of_other_pairs_Å": {"Cu–Ir": 2.76, "Cu–Zn": 2.84, "Zn–Ir": 3.54, "Cu–Cu": 3.59}, "lowest_mixture_of_other_formulas": [{"formula": "CuIr2O6", "space_group": "P4_2/mnm", "share_of_atoms": 0.45, "formation_energy_eV_per_atom": -0.84, "structure_is_by_analogy": true}, {"formula": "Cu2ZnO4", "space_group": "Fd-3m", "share_of_atoms": 0.35, "formation_energy_eV_per_atom": -0.931, "structure_is_from": "the Materials Project"}, {"formula": "CuO", "space_group": "C2/c", "share_of_atoms": 0.1, "formation_energy_eV_per_atom": -0.771, "structure_is_from": "the Materials Project"}, {"formula": "ZnO", "space_group": "P6_3mc", "share_of_atoms": 0.1, "formation_energy_eV_per_atom": -1.636, "structure_is_from": "the Materials Project"}], "energy_above_that_mixture_meV_per_atom": 80}, "notes_on_the_results": {"notes": ["The values with spin–orbit coupling rest on a further run, with no atom moved and the spins started along c. All the others leave it out. In our tests on six compounds, our DFT code and VASP differed by 0.01 eV per atom on average in the coupling's effect on the formation energy. The states vary steeply with energy near the Fermi level, so their average can be far from the density at that level itself.", "The states at the Fermi level are averaged over about 0.1 eV. Its bands overlap so little that this average may be what gives it most of them, so they and the Sommerfeld coefficient are only rough.", "Through its 6 O, Cu1 shares a face with 1 Zn, edges with 3 Ir, and corners with 6 Cu (Cu–O–Cu 129 to 137°) and 3 Zn. Through its 6 O, Cu2 shares a face with 1 Ir, edges with 3 Zn, and corners with 6 Cu (Cu–O–Cu 129 to 137°) and 3 Ir. Through its 6 O, Zn shares a face with 1 Cu, edges with 3 Cu, and corners with 3 Cu and 6 Ir. Through its 6 O, Ir shares a face with 1 Cu, edges with 3 Cu, and corners with 3 Cu and 6 Zn.", "It has no gap, as the valence and conduction bands overlap, by at least 0.18 eV.", "With spin–orbit coupling it has no gap, as the valence and conduction bands, of both spins together, overlap by at least 0.13 eV. Without it there is none, as they overlap by at least 0.18 eV. The two overlaps come from different k-points, so a change in them needn't all be the coupling's.", "With spin–orbit coupling, Ir's spin density can point many ways within each atom, and r²SCAN has no unique form for that. The run with it takes the locally collinear form, which follows the spin's direction at each point. The gap and Ir's spin can depend strongly on that choice, and on the code. The projected form, which is our DFT code's default and takes only the spin along one axis, tends to give narrower gaps, and the multicollinear form wider ones. None is known to be the most accurate. We haven't tested this form's energies or densities of states against another code."]}, "run_times": {"relaxation_and_ground_state": ["The learned potential PET-MAD, first guess at the structure, which DFT may not use (10 atoms): 9 s on 4 vCPUs (Intel Xeon).", "Our DFT code, r²SCAN single point, 7 runs (10 atoms): from 9 s (98 k-points, spin-polarised) to 21 s (320 k-points, spin-polarised, light settings) on 4 vCPUs (AMD EPYC), summing to 1.9 min.", "Our DFT code, r²SCAN single point, 13 runs (spin-polarised): from 12 s (20 atoms, 196 k-points, light settings) to 93 s (20 atoms, 500 k-points) on 16 vCPUs (AMD EPYC), summing to 5.8 min.", "Our DFT code, r²SCAN relaxation (10 atoms, 432 k-points, spin-polarised, 11 steps): 5.3 min on 16 vCPUs (AMD EPYC).", "Our DFT code, r²SCAN single point (10 atoms, 320 k-points, spin-polarised, light settings): 2.9 min on 4 vCPUs (AMD EPYC).", "Our DFT code, r²SCAN single point (20 atoms, 200 k-points, spin-polarised, light settings): 5.0 min on 16 vCPUs (AMD EPYC).", "Our DFT code, r²SCAN relaxation (20 atoms, 210 k-points, spin-polarised, 9 steps): 2.4 min on 16 vCPUs (AMD EPYC).", "Our DFT code, r²SCAN single point with band energies, 7 runs (10 atoms, 10×10×10 k-mesh, spin-polarised): from 19 s (bands at 15 k-points) to 44 s (bands at 672 k-points) on 16 vCPUs, summing to 3.3 min.", "Our DFT code, r²SCAN single point with band energies (10 atoms, 6×6×6 k-mesh, bands at 18 k-points, with the density of states on a finer mesh, spin-polarised): 2.5 min on 4 vCPUs (Intel Xeon).", "Our DFT code, r²SCAN+SOC single point with band energies (10 atoms, 6×6×6 k-mesh, bands at 18 k-points, with a search for the band edges over many further k-points, with the density of states on a finer mesh): 20 min on 4 vCPUs (Intel Xeon).", "Together these used 7.6 vCPU-hours."]}}